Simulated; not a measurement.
{"formula": "Sr4ScMoO8", "space_group": "P2/m", "property": "surface energy and band edges", "of": {"face": "(1 1 0)", "termination": "O, with 2 Sr at 0.51 Å beneath it as cut"}, "method": {"name": "r²SCAN+U (U = 2.7 eV on Mo) on a slab", "program": "dft"}, "notes": ["The cut parts a slightly buckled plane of atoms, and a face that ends in the whole plane can have very different values.", "The cut breaks 30.1 Sr–O (2.72 to 2.85 Å) and 3.8 Sc–O (2.06 Å) bonds per nm², for the two new faces together.", "In the slab's middle, the orbitals that have a U started from the crystal's own filling. Near its faces they went on from a thinner slab's, which had started from that too. The free atoms were slightly shaken. The outer ions' other fillings weren't searched, and one may lie lower.", "The slab is bare and stoichiometric. A learned potential (PET-OMat) chose its cut and starting positions, from which r²SCAN+U relaxed it, with its middle held.", "The remaining notes are on the crystal's structure and ground state.", "The gap in r²SCAN+U may be too narrow, but a U on Mo or W can also open a gap in a crystal that is really a metal.", "r²SCAN+U can choose the wrong magnetic order, or give one to a crystal that really has none.", "A U can give moments to a compound with one d electron that really has none, as it does the metal SrVO₃, and VO₂, whose ions really pair.", "With a U, an order of the d orbitals can distort a crystal far more than it really does."], "caution": "Some of these results are doubtful; see the notes after them.", "structure": {"cell": {"a": 5.594, "b": 5.672, "c": 6.946, "beta": 113.46}, "sites": [["Sr", "2m", 0.3542, 0, 0.7046], ["Sr", "2n", 0.1491, 0.5, 0.2939], ["Sc", "1a", 0, 0, 0], ["Mo", "1e", 0.5, 0.5, 0], ["O", "2m", 0.1695, 0, 0.3297], ["O", "2n", 0.3419, 0.5, 0.6805], ["O", "4o", 0.2574, 0.2566, 0.9963]], "relaxed_in": "r²SCAN+U (U = 2.7 eV on Mo)", "starting_structure": "a guess, made by putting other elements into another crystal's structure, and relaxing or resizing it with learned potentials", "slab": {"atoms": 140, "thickness_A": 19.0, "surface_cell": {"a": 7.97, "b": 13.89, "gamma": 73.8}}}, "values": {"surface_energy_J_per_m2": null, "ionisation_energy_eV": null, "electron_affinity_eV": null}, "ground_state": {"method": "r²SCAN+U", "program": "dft", "energy_above_hull_meV_per_atom": 7, "magnetic_order": "antiferromagnetic", "kind_of_order_is_decided_in_this_method": false}, "notes_on_the_results": {"notes": ["Those differ slightly, which adds to the error of any difference between the runs, and can by itself fail a check.", "The slab, or the cell that it's set against, may not have kept the crystal's state of spins and orbitals. So its figures are unreliable, and none is given as a value.", "The remaining notes are on the crystal's structure and ground state.", "The crystal's structure is within 0.1 Å of space group Cmmm.", "The crystal's relaxation began in space group Cmmm with 14 atoms in the primitive cell, and didn't keep that symmetry.", "The magnetic order is undecided, since the lowest states are too close to rank with confidence.", "The gap depends on the order: in r²SCAN+U and on the same k-points, another state, with a net moment of 1.0 μB per formula unit, has a gap that is 0.11 eV narrower."], "on_the_method": {"known_error": "None applies, since it gives no value."}}, "run_times": {"this_property": ["The learned potential PET-OMat, first guess at the structure, which DFT may not use (28 atoms): 8 s on 4 vCPUs (Intel Xeon).", "The learned potential PET-OMat, screening and relaxations of candidate slabs, 5 runs: from 95 s (at most 96 atoms, 1 face) to 8.0 min (at most 96 atoms, 9 faces) on 16 vCPUs (AMD EPYC), summing to 22 min.", "r²SCAN+U relaxation in a fixed cell, 9 runs (spin-polarised): from 74 s (28 atoms, 16 k-points, cell with vacuum, 7 steps) to 33 min (140 atoms, 6 k-points, cell with vacuum, 23 steps) on 16 vCPUs (AMD EPYC), summing to 87 min.", "r²SCAN+U single point, 15 runs (spin-polarised): from 20 s (28 atoms, 9 k-points, cell with vacuum) to 32 min (84 atoms, 50 k-points, cell with vacuum) on 16 vCPUs (AMD EPYC), summing to 96 min.", "r²SCAN+U single point with band energies, 4 runs (spin-polarised): from 21 s (28 atoms, 60 k-points, bands at 1 k-point) to 18 min (140 atoms, 12 k-points, bands at 17 k-points, cell with vacuum) on 16 vCPUs (AMD EPYC), summing to 42 min.", "r²SCAN+U single point with band energies (28 atoms, 18 k-points, bands at 1 k-point, spin-polarised): 18 s on 4 vCPUs (AMD EPYC).", "HSE06 single point with band energies, 2 runs (28 atoms, 18 k-points, bands at 2 k-points, spin-polarised): 63 to 74 s each on 16 vCPUs (AMD EPYC).", "PBEsol+U single point, 2 runs (28 atoms, 8 k-points, spin-polarised): 14 to 16 s each on 4 vCPUs (AMD EPYC).", "PBEsol+U search for the lowest filling of the orbitals (28 atoms, 8 k-points, spin-polarised, light settings): 99 s on 4 vCPUs (AMD EPYC).", "HSE06 single point (28 atoms, 9 k-points, spin-polarised, cell with vacuum): 62 min on 16 vCPUs (AMD EPYC).", "r²SCAN+U single point, with its SCF unconverged (84 atoms, 18 k-points, spin-polarised, cell with vacuum): 25 min on 32 vCPUs (AMD EPYC).", "r²SCAN+U single point, out of memory (84 atoms, 18 k-points, spin-polarised, cell with vacuum): 7 s on 32 vCPUs (AMD EPYC).", "r²SCAN+U single point (84 atoms, 18 k-points, spin-polarised, cell with vacuum): 41 min on 32 vCPUs (AMD EPYC).", "Together these used 118 vCPU-hours.", "These runs were for 5 cuts of its faces together."]}}